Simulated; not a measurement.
{"formula": "Ba2YRuO6", "space_group": "Fm-3m", "property": "band gap", "method": {"name": "HSE06, without phonons or spin–orbit coupling", "program": "dft", "known_error": "In our one test on a magnet of a 4d or 5d metal HSE06's gap was about 2 eV wider than the measured one, and in 44 magnetic insulators of 3d metals it missed by 0.7 eV on average."}, "notes": ["Whether the gap is direct is judged in the zone of the magnetic cell, which is twice as large as the crystal's primitive cell and folds its bands.", "The remaining notes are on the crystal's structure and ground state.", "r²SCAN can choose the wrong magnetic order, or give one to a crystal that really has none."], "caution": "The crystal's structure or ground state is in some doubt; see the notes after the results.", "values": {"band_gap_eV": 2.21, "gap_type": "indirect", "least_direct_gap_eV": 2.38}, "structure": {"cell": {"a": 8.353}, "sites": [["Ba", "8c", 0.25, 0.25, 0.25], ["Y", "4a", 0, 0, 0], ["Ru", "4b", 0.5, 0.5, 0.5], ["O", "24e", 0.2658, 0, 0]], "relaxed_in": "r²SCAN", "starting_structure": "a measured one from the Crystallography Open Database"}, "ground_state": {"method": "r²SCAN", "program": "dft", "energy_above_hull_meV_per_atom": 0, "band_gap_eV": 0.94, "magnetic_order": "antiferromagnetic"}, "notes_on_the_results": {"notes": ["The remaining notes are on the crystal's structure and ground state.", "The ground state leaves out spin–orbit coupling, which is strong on Ru, and can change or remove the moments, and with them the order and any gap."]}, "run_times": {"this_property": ["HSE06 single point (20 atoms, 32 k-points, spin-polarised): 80 s on 16 vCPUs (AMD EPYC)."]}}